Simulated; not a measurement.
{"formula": "Ba2MgSi2O7", "space_group": "P-42_1m", "property": "large polarons", "method": {"name": "r²SCAN, by Fröhlich's model and Feynman's solution of it, from the band masses, the Born charges and the vibrations at Γ", "program": "dft", "known_error": "In our tests on six simple semiconductors and halides, the electrons' coupling lay within 20% of the value that follows from measurements in five (listed by Devreese, arXiv:cond-mat/0004497) and was half of it in CuCl (whose measured phonon we took from memory), and holes, edges of d or f bands and compounds of Pb, Bi or Po weren't tested."}, "notes": ["Masses are in electron masses, at the polar phonons' energy from each band edge, and α is the Fröhlich coupling. The model leaves out short-range forces, which can trap a carrier whatever its α.", "Here k is in the reciprocal vectors of the cell that is given.", "The remaining notes are on the crystal's structure and ground state.", "The gap in r²SCAN is typically 20 to 30% too narrow, by our tests."], "caution": "Some of these results are doubtful; see the notes after them.", "values": {"electron_frohlich_coupling": 2.7, "electron_polaron_binding_meV": 146, "electron_polaron_mass_m_e": 0.84, "hole_frohlich_coupling": 13.0, "hole_polaron_binding_meV": null, "hole_polaron_mass_m_e": null, "mean_longitudinal_polar_phonon_meV": 52}, "structure": {"cell": {"a": 8.214, "c": 5.424}, "sites": [["Ba", "4e", 0.1648, 0.6648, 0.4899], ["Mg", "2a", 0, 0, 0], ["Si", "4e", 0.3629, 0.8629, 0.0448], ["O", "2c", 0, 0.5, 0.8616], ["O", "4e", 0.3593, 0.8593, 0.7487], ["O", "8f", 0.0778, 0.1944, 0.8226]], "relaxed_in": "r²SCAN", "starting_structure": "a calculated one from the Materials Project"}, "ground_state": {"method": "r²SCAN", "program": "dft", "energy_above_hull_meV_per_atom": 0, "magnetic_order": "none"}, "notes_on_the_results": {"notes": ["ε∞ is 2.82 and ε₀ is 7.83, and 1/ε∞ − 1/ε₀, as a mean over directions, is 0.227. The longitudinal polar modes that screen most lie between 27 and 127 meV. One mean stands for them only roughly.", "Electrons, at Γ: the conductivity mass is 0.48, and α uses ⟨√m⟩² = 0.49. Summed over the polar modes, α is 2.70, and with a mean phonon of 52 meV the length √(ħ/2mω) is 12.3 Å. The polaron is bound by 146 meV, and its mass is 0.84.", "Holes, at a point near k = (0.39, 0.06, 0.5): the conductivity mass is 7.3, and α uses ⟨√m⟩² = 11, over 2 bands. Summed over the polar modes, α is 13.04, and with a mean phonon of 52 meV the length √(ħ/2mω) is 2.6 Å. The polaron is bound by 1090 meV, and its mass is 11000. With the band's anisotropy, the coupling is taken to add to the polaron's mass as α = 17.19 would in a round band. The bands' mixing, which is left out, would make the polaron heavier. By direction and band, the masses run from about 3.3 to 58 or more, so one mass stands for them only roughly. The polaron's binding and mass count as no value, since so strongly coupled a carrier may well trap itself and hop, which a large polaron's model doesn't describe."]}, "run_times": {"this_property": ["r²SCAN DFPT Γ-point phonons, permittivity and Born charges with their ground state (24 atoms, 24 k-points, further k-points of its own for the field's response): 50 s on 16 vCPUs (AMD EPYC).", "r²SCAN single point with band energies, 2 runs (24 atoms, 24 k-points): 14 s (bands at 49 k-points) and 30 s (bands at 197 k-points) on 16 vCPUs (AMD EPYC).", "r²SCAN single point with band energies (24 atoms, 24 k-points, bands at 1 k-point): 13 s on 4 vCPUs (Intel Xeon).", "Together these used 26 vCPU-minutes."]}}